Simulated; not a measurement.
{"formula": "Mg4PtAu", "space_group": "P4/mmm", "property": "Mössbauer parameters", "of": {"nucleus": "197Au"}, "method": {"name": "r²SCAN", "program": "dft", "known_error": "Those of linear gold(I) were 11 to 38% too small, and those of square-planar gold(III) up to 1.9 mm/s off, most of all where the measured one is near zero."}, "notes": ["Spin–orbit coupling is left out, which can move the gradients at and beside Pt and Au. In our tests it moved some heavy elements' by next to nothing, and Bi's in Bi₂Se₃ by over half.", "The line was fitted to shifts from −1.47 to +2.45 mm/s, so one outside that range may be further off."], "values": {"sites": {"Au": {"isomer_shift_mm_per_s": null, "quadrupole_splitting_mm_per_s": -0.31, "Vzz_1e21_V_per_m2": -2.9, "asymmetry": 0, "Vzz_axis": "along c"}}}, "structure": {"cell": {"a": 4.445, "c": 6.363}, "sites": [["Mg", "4i", 0, 0.5, 0.2403], ["Pt", "1a", 0, 0, 0], ["Au", "1d", 0.5, 0.5, 0.5]], "relaxed_in": "r²SCAN", "starting_structure": "a calculated one from the Alexandria database"}, "ground_state": {"method": "r²SCAN", "program": "dft", "energy_above_hull_meV_per_atom": 73, "magnetic_order": "none"}, "notes_on_the_results": {"notes": ["The parameters are for atoms at rest. Velocities are for the γ ray of 77.3 keV. The splitting has the sign of eQVzz, for the ground level's tabulated quadrupole moment Q of +547 mb (Stone, IAEA, INDC(NDS)-0833, 2021).", "At Au the isomer shift comes out as +7.05 mm/s.", "At Au, a coarser mesh of k-points changes the quadrupole splitting by 0.06 mm/s.", "By Löwdin's projections in the DFT code, Au's d orbitals hold 9.87 electrons, and dxy + dx²−y² − (dxz + dyz)/2 − dz² is 0.00, with z along the axis of Vzz. These counts move charge from anions to cations, so they compare only between sites with like neighbours, and to about 0.03 electron. A positive imbalance makes Vzz more positive, but uneven p orbitals, which aren't counted, often outweigh it.", "The isomer shift is against a source in Pt, from the density at the nucleus by a straight line that is fitted to the measured shifts of 12 sites. It misses those by nearly a fifth of their range, so the shift isn't given as a value."]}, "run_times": {"this_property": ["r²SCAN single point with electric field gradients (6 atoms, 2,916 k-points): 84 s on 4 vCPUs (Intel Xeon).", "r²SCAN single point with electric field gradients on a coarser k-mesh as a check (6 atoms, 1,372 k-points): 15 s on 4 vCPUs (Intel Xeon).", "r²SCAN single point (6 atoms, 720 k-points): 9 s on 4 vCPUs (AMD EPYC).", "Together these used 7.2 vCPU-minutes."]}}